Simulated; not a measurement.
{"formula": "VP2O7", "space_group": "Fdd2", "property": "altermagnetism and spin splitting", "method": {"name": "r²SCAN+U (U = 1 eV on V)", "program": "dft", "known_error": "Its classing of a given order agreed with a second analysis for all 137 antiferromagnets in our tests, and r²SCAN overstated the largest splitting by 40% in the one metal that we set against photoemission (Yang et al., arXiv:2405.12575)."}, "notes": ["These values belong to the calculated collinear order, which may well not be the real one, and another order would have others.", "The splittings leave out spin–orbit coupling, and are between each band and the same band of the other spin at its k-point. Bands are paired in order of energy, which understates a splitting where they cross.", "A mean splitting is over a k-mesh with points where symmetry allows no splitting, which in our tests made it typically 5% too low, and can hide most of a small one.", "The remaining notes are on the crystal's structure and ground state.", "r²SCAN+U can choose the wrong magnetic order, or give one to a crystal that really has none.", "A U can give moments to a compound with one d electron that really has none, as it does the metal SrVO₃, and VO₂, whose ions really pair."], "caution": "Some of these results are doubtful; see the notes after them.", "structure": {"cell": {"a": 15.522, "b": 15.589, "c": 4.246}, "sites": [["V", "8a", 0, 0, 0], ["P", "16b", 0.0448, 0.2055, 0.2258], ["O", "8a", 0, 0, 0.6271], ["O", "16b", 0.029, 0.1222, 0.07], ["O", "16b", 0.0292, 0.2816, 0.9807], ["O", "16b", 0.1201, 0.4721, 0.6254]], "relaxed_in": "r²SCAN+U (U = 1 eV on V)", "starting_structure": "a calculated one from the Open Quantum Materials Database"}, "values": {"is_altermagnet": true, "largest_spin_moment_within_a_sphere_μB": 0.72, "wave_type": "d", "mean_splitting_in_the_top_1_eV_of_filled_states_eV": 0.001, "mean_splitting_in_the_bottom_1_eV_of_empty_states_eV": 0.004, "largest_splitting_in_those_filled_states_eV": 0.004, "is_clearly_below_other_sorts_of_order": false, "best_other_order_less_best_altermagnet_meV_per_magnetic_atom": 0.3}, "ground_state": {"method": "r²SCAN+U", "program": "dft", "energy_above_hull_meV_per_atom": 28, "magnetic_order": "antiferromagnetic"}, "notes_on_the_results": {"notes": ["In the calculated order, spins are parallel out to 4.25 Å, and opposed in all of the V–V pairs at 5.60 Å and in all at 6.36 Å. The real crystal's pattern can be another.", "It is an altermagnet, of d-wave type. No translation or inversion takes one spin's atoms to the other's, but a glide reflection does. So the two spins' bands are split, with a sign that changes across two surfaces through Γ. Of the orders that were searched, the best that isn't an altermagnet lies within 0.5 meV per V of it, which is too close to rank. That compares the best order of each sort on the structure and k-points of the search's rougher runs, and so leaves out what each gains by relaxing. An order that alternates from cell to cell is no altermagnet. For each of the 4 distinct ways to double the cell, the one that is most like this order was also run, with no atom moved from this order's own relaxed structure. The lowest of those, which alternates across the (111) planes, lies within 0.5 meV per V of it, which is too close to rank. The energy that is given for the best other order counts the lowest of the doubled cells too.", "The remaining notes are on the crystal's structure and ground state.", "The crystal lies 28 meV per atom above another structure of this formula, one from Alexandria in space group P-1."]}, "run_times": {"this_property": ["r²SCAN+U single point, 5 runs (spin-polarised): from 17 s (20 atoms, 96 k-points) to 40 s (40 atoms, 48 k-points) on 16 vCPUs (AMD EPYC), summing to 2.7 min."]}}